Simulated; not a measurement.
{"formula": "BaGaTaO5", "space_group": "C2/c", "property": "large polarons", "method": {"name": "r²SCAN, by Fröhlich's model and Feynman's solution of it, from the band masses, the Born charges and the vibrations at Γ", "program": "dft", "known_error": "In our tests on six simple semiconductors and halides, the electrons' coupling lay within 20% of the value that follows from measurements in five (listed by Devreese, arXiv:cond-mat/0004497) and was half of it in CuCl (whose measured phonon we took from memory), and holes, edges of d or f bands and compounds of Pb, Bi or Po weren't tested."}, "notes": ["Spin–orbit coupling is left out. Where an edge is made of the levels of Ta, other than s levels, it can change that carrier's mass severalfold, and the other values change with the mass.", "Masses are in electron masses, at the polar phonons' energy from each band edge, and α is the Fröhlich coupling. The model leaves out short-range forces, which can trap a carrier whatever its α.", "Here k is in the reciprocal vectors of the cell that is given.", "The remaining notes are on the crystal's structure and ground state.", "In a wide-gap oxide of Ti, V, Nb, Ta, Mo or W, the gap in r²SCAN is typically 0 to 15% below the measured edge of absorption, by our tests."], "caution": "Some of these results are doubtful; see the notes after them.", "structure": {"cell": {"a": 7.081, "b": 9.457, "c": 7.555, "beta": 113.88}, "sites": [["Ba", "4e", 0, 0.3316, 0.25], ["Ga", "4e", 0, 0.6895, 0.25], ["Ta", "4a", 0, 0, 0], ["O", "4e", 0, 0.0544, 0.25], ["O", "8f", 0.0888, 0.1967, 0.599], ["O", "8f", 0.2074, 0.4324, 0.9063]], "relaxed_in": "r²SCAN", "starting_structure": "a calculated one from the Alexandria database"}, "values": {"electron_frohlich_coupling": 2.58, "electron_polaron_binding_meV": 185, "electron_polaron_mass_m_e": 1.3, "hole_frohlich_coupling": 5.42, "hole_polaron_binding_meV": 408, "hole_polaron_mass_m_e": null, "mean_longitudinal_polar_phonon_meV": 69}, "ground_state": {"method": "r²SCAN", "program": "dft", "energy_above_hull_meV_per_atom": 19, "magnetic_order": "none"}, "notes_on_the_results": {"notes": ["ε∞ is 4.01 and ε₀ is 21.8, and 1/ε∞ − 1/ε₀, as a mean over directions, is 0.201. The longitudinal polar modes that screen most lie between 38 and 95 meV.", "Electrons, at Γ: the conductivity mass is 0.77, and α uses ⟨√m⟩² = 0.78. Summed over the polar modes, α is 2.58, and with a mean phonon of 69 meV the length √(ħ/2mω) is 8.4 Å. The polaron is bound by 185 meV, and its mass is 1.3.", "Holes, at a point near k = (0.33, 0, −0.11): the conductivity mass is 3.3, and α uses ⟨√m⟩² = 3.5. Summed over the polar modes, α is 5.42, and with a mean phonon of 69 meV the length √(ħ/2mω) is 3.9 Å. The polaron is bound by 408 meV, and its mass is 22. With the band's anisotropy, the coupling is taken to add to the polaron's mass as α = 5.98 would in a round band. By direction and band, the masses run from about 2.3 to 6.9 or more, so one mass stands for them only roughly. The polaron's mass counts as no value, since at so strong a coupling it rises steeply with any error in α, and the carrier may trap itself."]}, "run_times": {"this_property": ["r²SCAN DFPT Γ-point phonons, permittivity and Born charges with their ground state (16 atoms, 45 k-points, further k-points of its own for the field's response): 48 s on 16 vCPUs (AMD EPYC).", "r²SCAN single point with band energies, 2 runs (16 atoms, 45 k-points): 15 s (bands at 105 k-points) and 16 s (bands at 197 k-points) on 16 vCPUs (AMD EPYC).", "r²SCAN single point with band energies (16 atoms, 45 k-points, bands at 1 k-point): 11 s on 4 vCPUs (AMD EPYC).", "Together these used 22 vCPU-minutes."]}}